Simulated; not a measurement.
{"material": "amorphous Ge₂₃Sn₁₄Si₆Te₅₇", "nominal_atomic_percent": {"Ge": 23.0, "Si": 6.0, "Sn": 14.0, "Te": 57.0}, "how_its_cells_were_made": "A learned potential (a NEP) cooled 6 melts of about 100 atoms (starting temperature 1200 K) at 0.7 K/ps, under 0.3 GPa, and another, PET-MAD, annealed them. VASP, in r²SCAN+rVV10 without spin, then relaxed each glass's atoms and volume at 0 K. The melts were cooled under a load, which was chosen to bring six trial glasses near their measured densities. So fast a quench leaves more disorder than a real glass has, and the composition may really crystallise or unmix.", "remarks": ["Some of these results are doubtful; see the notes after them."], "cell": "Number 5 of 5. One cell's values scatter about the glass's.", "atoms_in_the_cell": {"Ge": 23, "Si": 6, "Sn": 14, "Te": 57}, "structure": {"method": "A learned potential's quench, last relaxed in r²SCAN+rVV10 by our DFT code.", "cubic_cell_side_angstrom": 14.822, "positions_angstrom": {"Ge": [[2.12, 8.09, 12.64], [3.9, 6.36, 2.49], [12.49, 9.38, 0.38], [2.39, 9.11, 7.9], [13.8, 6.57, 11.47], [4.91, 10.66, 1.63], [2.45, 11.71, 7.9], [8.47, 14.09, 1.39], [9.37, 8.61, 13.62], [8.33, 9.31, 7.12], [9.36, 3.65, 0.5], [9.64, 5.22, 11.0], [11.8, 13.16, 10.1], [2.83, 12.92, 4.63], [13.85, 6.72, 7.11], [5.64, 11.45, 12.68], [13.15, 3.56, 9.13], [5.12, 3.54, 14.61], [9.05, 2.38, 8.41], [5.22, 2.36, 7.97], [6.27, 6.66, 2.95], [6.18, 4.46, 10.92], [0.43, 12.15, 11.43]], "Si": [[11.84, 12.72, 2.55], [13.67, 1.21, 2.47], [4.76, 14.44, 14.62], [13.08, 0.28, 10.59], [5.14, 14.81, 2.07], [11.37, 1.52, 2.35]], "Sn": [[0.1, 8.37, 3.54], [2.81, 3.69, 5.47], [12.73, 2.84, 13.43], [8.09, 11.27, 10.89], [5.72, 3.14, 4.46], [2.41, 4.59, 9.69], [11.29, 10.76, 6.83], [8.44, 0.63, 10.94], [12.53, 0.48, 6.34], [5.59, 7.48, 13.6], [13.01, 5.19, 1.71], [9.6, 9.73, 3.43], [4.2, 9.32, 5.68], [2.3, 1.21, 10.23]], "Te": [[14.47, 14.46, 12.59], [4.64, 4.91, 7.58], [10.35, 13.73, 7.99], [4.35, 9.2, 11.55], [10.59, 1.08, 14.8], [13.0, 6.36, 4.62], [7.12, 14.15, 13.7], [10.51, 3.69, 3.13], [1.31, 7.36, 10.09], [11.66, 9.19, 12.59], [2.55, 6.8, 4.64], [7.22, 10.04, 14.54], [14.46, 1.98, 4.68], [10.17, 7.92, 5.82], [11.2, 2.97, 6.92], [3.37, 1.47, 13.72], [10.22, 12.83, 12.09], [3.21, 4.06, 1.69], [14.71, 2.83, 0.8], [4.67, 12.36, 6.45], [10.36, 7.74, 1.17], [0.46, 10.21, 13.21], [12.21, 6.35, 9.21], [3.97, 5.21, 12.64], [7.61, 13.27, 8.9], [14.11, 13.62, 1.82], [14.51, 0.93, 8.65], [3.46, 12.32, 14.29], [8.32, 4.93, 8.65], [0.74, 12.84, 6.2], [0.0, 9.15, 6.75], [7.46, 5.37, 4.8], [14.52, 7.51, 0.59], [3.04, 1.15, 7.32], [2.57, 10.82, 3.13], [0.47, 4.52, 7.41], [3.46, 8.27, 0.73], [11.35, 5.24, 14.08], [2.99, 0.41, 3.34], [8.0, 7.31, 11.75], [12.45, 10.64, 3.83], [6.0, 8.67, 7.93], [14.81, 4.0, 11.71], [13.65, 11.44, 9.41], [6.79, 1.95, 2.07], [7.19, 5.86, 0.67], [9.81, 9.6, 9.27], [8.13, 3.45, 12.54], [6.43, 9.18, 3.67], [2.8, 12.87, 10.3], [8.67, 11.53, 5.67], [11.29, 2.03, 10.94], [10.53, 14.5, 3.92], [5.43, 1.77, 10.49], [10.09, 11.9, 0.94], [7.2, 1.53, 6.46], [6.44, 12.89, 3.0]]}}, "density": {"method": "The volume that VASP's r²SCAN+rVV10 gave after the learned potential's quench.", "known_error": "It was about 4% under the measured density in 32 chalcogenide glasses and films.", "g_per_cm3": 5.49}, "thermal_conductivity": {"method": "Calculated by the harmonic theory of Allen and Feldman, in r²SCAN+rVV10 without spin, by our plane-wave PAW DFT code. That relaxed the cell's atoms again at its volume, to 0.003 eV/Å, and found its force constants by perturbation theory, at 300 eV and Γ. They were interpolated to 4×4×4 wavevectors. The long-ranged forces of the Born charges are left out in this cell, where the filled and empty levels at that k-point, which may be a defect's, lie within 0.5 eV, and the levels there are smeared by 0.05 eV. A mode's diffusivity sums its couplings to the others by the heat flux, and we gave that sum's delta function a Gaussian's standard deviation of 0.3 meV, which is four spacings of the lower half of the modes. The modes have Bose–Einstein statistics, and the structure is frozen at every temperature. Anharmonicity, the long free paths of sound waves, any electrons' heat and a film's interfaces are left out.", "known_error": "It usually reads low, and it failed its check on changes. For about 35 chalcogenide glasses and films at room temperature, it gave a median of about 0.75 of the measured value, and 0.6 to 1.15 for eight in ten. Most bulk selenides read about 0.7, as did Ge₂Sb₂Te₅, the best-measured film, while one laboratory's films and two Te-rich glasses mostly read high. It followed the changes among bulk Ge–Ga–Se glasses, but among like tellurides it did worse than assuming none. Other temperatures are unchecked, and many such glasses soften or crystallise below 600 K.", "at_300_k_w_per_m_k": 0.15, "along_x_y_and_z_at_300_k_w_per_m_k": [0.147, 0.149, 0.156], "by_temperature_w_per_m_k": {"100 K": 0.141, "150 K": 0.147, "200 K": 0.149, "250 K": 0.15, "300 K": 0.15, "400 K": 0.151, "500 K": 0.151, "600 K": 0.151}}, "notes_on_the_results": {"remarks": ["1 of the 6 melts ended with crystallites or stacked layers, and is left out."]}, "run_times": ["r²SCAN+rVV10 relaxation, perturbation theory and Allen–Feldman sums in our DFT code (100 atoms): 920 s on 16 vCPUs (AMD EPYC)."]}